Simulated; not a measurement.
{"formula": "NbRh3Sn2", "space_group": "Imma", "property": "Bader charges", "method": {"name": "r²SCAN, with Bader's analysis of the density", "program": "our DFT code", "known_error": "In our tests on over 100 crystals, our DFT code's and VASP's mean charges of an element differed by 0.01 e in the median, and by about 0.3 e at most, in perchlorates, where our DFT code's match a calculation with all the electrons."}, "notes": ["Sites are numbered by element in the order of the structure's list, and are given only where an element's atoms differ by 0.05 e or more.", "A Bader charge is not an oxidation state: in a salt it's usually smaller, and in an alloy it also counts how the atoms share the space.", "Our own script averages the atoms' charges, and gives any maximum of the density on a bond between two like atoms of a non-metal or metalloid to those atoms.", "Electrons between the atoms, as in an electride, count as an atom's unless the density has a maximum there.", "The values leave out spin–orbit coupling."], "values": {"mean_charges_e": {"Nb": 1.04, "Rh": -0.76, "Sn": 0.62}, "charges_of_unlike_sites_e": {"Rh1": -0.72, "Rh2": -0.78, "Sn1": 0.54, "Sn2": 0.71}, "mean_basin_volumes_Å3": {"Nb": 14.0, "Rh": 17.6, "Sn": 15.9}}, "structure": {"cell": {"a": 4.236, "b": 7.223, "c": 12.888}, "sites": [["Nb", "4e", 0, 0.25, 0.1837], ["Rh", "4a", 0, 0, 0], ["Rh", "8h", 0, 0.0236, 0.671], ["Sn", "4e", 0, 0.25, 0.4744], ["Sn", "4e", 0, 0.25, 0.8424]], "relaxed_in": "r²SCAN", "starting_structure": "a calculated one from the Alexandria database"}, "ground_state": {"method": "r²SCAN", "program": "our DFT code", "energy_above_hull_meV_per_atom": 121, "magnetic_order": "none"}, "run_times": {"this_property": ["Our DFT code, r²SCAN single point with Bader charges (12 atoms, 480 k-points): 16 s on 16 vCPUs (Intel Xeon)."]}}